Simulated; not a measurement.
{"formula": "Ca2Mn3O8", "space_group": "C2/m", "property": "refractive index and optical absorption", "method": {"name": "r²SCAN+U by independent particles, moved to HSE06's gap, without excitons, local fields, phonons or spin–orbit coupling", "program": "dft", "known_error": "We have no test on magnets, and in our tests on 54 other crystals with direct gaps over 1.2 eV, it missed the refractive index measured below the gap by 3% on average."}, "notes": ["In a magnet one shift for all transitions is crude, and those within an ion's own shell, which colour many such crystals, are missing.", "The onsets share the error of HSE06's gap. In our tests on 44 magnetic insulators of 3d metals, HSE06 missed the measured gap, mostly an edge of absorption, by 0.7 eV on average, and was usually too wide.", "Coordinates of k are in the reciprocal axes of the conventional cell.", "The remaining notes are on the crystal's structure and ground state.", "In our tests on oxides, the gap in r²SCAN with a U missed measured ones by 0.5 eV on average, and was about as often too wide as too narrow.", "r²SCAN+U can choose the wrong magnetic order, or give one to a crystal that really has none."], "caution": "The crystal's structure or ground state is in some doubt; see the notes after the results.", "values": {"refractive_index_at_long_wavelengths": 2.2, "electronic_permittivity": 4.83, "refractive_index_at_589_nm": 2.29, "refractive_index_at_589_nm_by_polarisation": {"perpendicular to the bc plane": 2.17, "along c": 2.33, "along b": 2.37}, "birefringence_at_long_wavelengths": 0.169, "birefringence_at_589_nm": 0.199, "abbe_number": 17, "onset_of_direct_absorption_at_1_per_μm_eV": 3.78, "onset_above_band_gap_eV": 0.44, "onset_of_direct_absorption_at_10_per_μm_eV": 4.12, "direct_absorption_at_589_nm_per_μm": 0, "efficiency_of_an_ideal_solar_cell_0.5_μm_thick_by_direct_absorption_percent": 0.7}, "structure": {"cell": {"a": 11.021, "b": 5.841, "c": 4.947, "beta": 109.66}, "sites": [["Ca", "4i", 0.2759, 0, 0.8347], ["Mn", "2a", 0, 0, 0], ["Mn", "4h", 0, 0.2588, 0.5], ["O", "4i", 0.0964, 0, 0.4024], ["O", "4i", 0.3973, 0, 0.5419], ["O", "8j", 0.1004, 0.2223, 0.8913]], "relaxed_in": "r²SCAN+U (U = 1.7 eV on Mn)", "starting_structure": "a measured one from the Crystallography Open Database"}, "ground_state": {"method": "r²SCAN+U", "program": "dft", "energy_above_hull_meV_per_atom": 0, "magnetic_order": "ferromagnetic", "kind_of_order_is_decided_in_this_method": false}, "notes_on_the_results": {"notes": ["Every transition is moved up by 1.30 eV, which makes the least direct gap 3.45 eV, as in HSE06. The band gap in HSE06 is 3.34 eV, and without phonons nothing is absorbed between the two.", "The transition across r²SCAN+U's least direct gap, at a point near k = (0.06, 0.47, −0.13), is forbidden or nearly so: its Kane energy 2|p|²/m is under 0.01 eV. The first transition at that point whose mean Kane energy is 1 eV or more lies 1.34 eV higher.", "Direct absorption that is under 1 per μm, but can still matter in a thick piece, begins at the least direct gap of 3.45 eV.", "Some polarisation reaches 1 per μm at 3.74 eV, and at 3.82 eV all of them do, a spread of 0.08 eV.", "Up to 10 eV, the mean ε₂, smoothed, has a peak of 7.9 at 5.8 eV.", "The remaining notes are on the crystal's structure and ground state.", "The magnetic order is undecided, since the lowest states are too close to rank with confidence.", "The gap depends on the order: in r²SCAN+U and on the same k-points, another state, with opposed spins and no net moment, has a gap that is 0.08 eV wider."]}, "run_times": {"this_property": ["HSE06 single point with band energies (13 atoms, 48 k-points, bands at 4 k-points, spin-polarised): 2.8 min on 16 vCPUs (AMD EPYC).", "r²SCAN+U single point with independent-particle optics, 2 runs (13 atoms, 384 k-points, spin-polarised): 25 s (1 k-point for the optics, 44 empty bands) and 4.6 min (60 empty bands) on 16 vCPUs (AMD EPYC).", "Together these used 2.1 vCPU-hours."]}}